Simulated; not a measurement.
{"series": "Ions by the loss of Et from AlH₃₋ₙEtₙ, in the gas", "what_changes": "the number of H ligands that Et replaces, n", "about": "These values are gathered from the members' own records, and the series may have further members that aren't given here. A pair of members is compared in the methods that have both. The methods disagree on it if two put it in opposite orders, each by more than any stated margin, and it's otherwise too close to tell if one is within that margin. Signs are counted likewise. A percentage is null where the mean size is within the margin. Agreement between methods doesn't show that they're right.", "quantities": [{"quantity": "the threshold at 0 K of dissociative attachment, with the electron on what is lost, in eV", "methods_and_checks": ["A threshold is the least energy that an electron has to bring for the parts at rest, with no barrier or resonance calculated, and a negative one means that the step gives out energy. Single points in PySCF, in a triple-zeta basis with diffuse functions (quadruple zeta for CCSD(T)), on ωB97X-D3(BJ) structures, with a shared spin–orbit shift and, unless the value is vertical, zero-point energy. A member may never have been made. Each ion has the lowest form that any start reached. Other isomers weren't searched for, and may lie lower. Thresholds of attachment aren't checked against measurements."], "members": [{"member": "e⁻ + AlH2Et → AlH2 + C2H5⁻", "ωB97M-V": 3.57, "PBE0-D3(BJ)": 3.46, "r²SCAN-D4": 3.37, "B2GP-PLYP-D3(BJ)": 3.52, "CCSD(T)": 3.48}, {"member": "e⁻ + AlHEt2 → AlHEt + C2H5⁻", "ωB97M-V": 3.57, "PBE0-D3(BJ)": 3.46, "r²SCAN-D4": 3.38, "B2GP-PLYP-D3(BJ)": 3.51, "CCSD(T)": 3.49}, {"member": "e⁻ + AlEt3 → AlEt2 + C2H5⁻", "ωB97M-V": 3.6, "PBE0-D3(BJ)": 3.47, "r²SCAN-D4": 3.4, "B2GP-PLYP-D3(BJ)": 3.54, "CCSD(T)": 3.51}], "agreement": {"margin": 0.05, "all methods": {"on_each_member's_sign": {"agree": 3, "disagree": 0}, "on_each_pair's_order": {"agree": 0, "disagree": 0, "too_close_to_tell": 3}}, "PBE0-D3(BJ) against ωB97M-V": {"on_each_member's_sign": {"agree": 3, "disagree": 0}, "on_each_pair's_order": {"agree": 0, "disagree": 0, "too_close_to_tell": 3}, "mean_difference": -0.117, "mean_absolute_difference_as_percent_of_the_mean_size": 3.3, "mean_absolute_difference_in_changes_between_members_as_percent_of_their_mean_size": null}, "r²SCAN-D4 against ωB97M-V": {"on_each_member's_sign": {"agree": 3, "disagree": 0}, "on_each_pair's_order": {"agree": 0, "disagree": 0, "too_close_to_tell": 3}, "mean_difference": -0.197, "mean_absolute_difference_as_percent_of_the_mean_size": 5.5, "mean_absolute_difference_in_changes_between_members_as_percent_of_their_mean_size": null}, "B2GP-PLYP-D3(BJ) against ωB97M-V": {"on_each_member's_sign": {"agree": 3, "disagree": 0}, "on_each_pair's_order": {"agree": 0, "disagree": 0, "too_close_to_tell": 3}, "mean_difference": -0.0567, "mean_absolute_difference_as_percent_of_the_mean_size": 1.6, "mean_absolute_difference_in_changes_between_members_as_percent_of_their_mean_size": null}, "CCSD(T) against ωB97M-V": {"on_each_member's_sign": {"agree": 3, "disagree": 0}, "on_each_pair's_order": {"agree": 0, "disagree": 0, "too_close_to_tell": 3}, "mean_difference": -0.0867, "mean_absolute_difference_as_percent_of_the_mean_size": 2.4, "mean_absolute_difference_in_changes_between_members_as_percent_of_their_mean_size": null}}}, {"quantity": "the threshold at 0 K of dissociative ionisation, in eV", "methods_and_checks": ["A threshold is the least energy that an electron has to bring for the parts at rest, with no barrier or resonance calculated, and a negative one means that the step gives out energy. Single points in PySCF, in a triple-zeta basis with diffuse functions (quadruple zeta for CCSD(T)), on ωB97X-D3(BJ) structures, with a shared spin–orbit shift and, unless the value is vertical, zero-point energy. A member may never have been made. Each ion has the lowest form that any start reached. Other isomers weren't searched for, and may lie lower. The check that follows covers only the members that are marked as within it. On 16 measured thresholds of dissociative ionisation (of halomethanes, three hydrides and three carbonyls), ωB97M-V is off by a mean of 0.25 eV (2.1%), which passes the limit of 3% that was set beforehand, as do its trends."], "members": [{"member": "e⁻ + AlH2Et → AlH2⁺ + C2H5 + 2 e⁻", "ωB97M-V": 10.29, "PBE0-D3(BJ)": 10.29, "r²SCAN-D4": 10.22, "B2GP-PLYP-D3(BJ)": 10.24, "CCSD(T)": 10.35}, {"member": "e⁻ + AlHEt2 → AlHEt⁺ + C2H5 + 2 e⁻", "ωB97M-V": 9.71, "PBE0-D3(BJ)": 9.66, "r²SCAN-D4": 9.6, "B2GP-PLYP-D3(BJ)": 9.64, "CCSD(T)": 9.79}, {"member": "e⁻ + AlEt3 → AlEt2⁺ + C2H5 + 2 e⁻", "ωB97M-V": 9.26, "PBE0-D3(BJ)": 9.16, "r²SCAN-D4": 9.11, "B2GP-PLYP-D3(BJ)": 9.18, "CCSD(T)": 9.36}], "agreement": {"margin": 0.05, "all methods": {"on_each_member's_sign": {"agree": 3, "disagree": 0}, "on_each_pair's_order": {"agree": 3, "disagree": 0}}, "PBE0-D3(BJ) against ωB97M-V": {"on_each_member's_sign": {"agree": 3, "disagree": 0}, "on_each_pair's_order": {"agree": 3, "disagree": 0}, "mean_difference": -0.05, "mean_absolute_difference_as_percent_of_the_mean_size": 0.5, "mean_absolute_difference_in_changes_between_members_as_percent_of_their_mean_size": 9.7}, "r²SCAN-D4 against ωB97M-V": {"on_each_member's_sign": {"agree": 3, "disagree": 0}, "on_each_pair's_order": {"agree": 3, "disagree": 0}, "mean_difference": -0.11, "mean_absolute_difference_as_percent_of_the_mean_size": 1.1, "mean_absolute_difference_in_changes_between_members_as_percent_of_their_mean_size": 7.8}, "B2GP-PLYP-D3(BJ) against ωB97M-V": {"on_each_member's_sign": {"agree": 3, "disagree": 0}, "on_each_pair's_order": {"agree": 3, "disagree": 0}, "mean_difference": -0.0667, "mean_absolute_difference_as_percent_of_the_mean_size": 0.7, "mean_absolute_difference_in_changes_between_members_as_percent_of_their_mean_size": 2.9}, "CCSD(T) against ωB97M-V": {"on_each_member's_sign": {"agree": 3, "disagree": 0}, "on_each_pair's_order": {"agree": 3, "disagree": 0}, "mean_difference": 0.08, "mean_absolute_difference_as_percent_of_the_mean_size": 0.8, "mean_absolute_difference_in_changes_between_members_as_percent_of_their_mean_size": 3.9}}}, {"quantity": "the threshold at 0 K of dissociative attachment, with the electron on what remains, in eV", "methods_and_checks": ["A threshold is the least energy that an electron has to bring for the parts at rest, with no barrier or resonance calculated, and a negative one means that the step gives out energy. Single points in PySCF, in a triple-zeta basis with diffuse functions (quadruple zeta for CCSD(T)), on ωB97X-D3(BJ) structures, with a shared spin–orbit shift and, unless the value is vertical, zero-point energy. A member may never have been made. Each ion has the lowest form that any start reached. Other isomers weren't searched for, and may lie lower. Thresholds of attachment aren't checked against measurements."], "members": [{"member": "e⁻ + AlH2Et → AlH2⁻ + C2H5", "ωB97M-V": 2.21, "PBE0-D3(BJ)": 2.08, "r²SCAN-D4": 2.0, "B2GP-PLYP-D3(BJ)": 2.26, "CCSD(T)": 2.14}, {"member": "e⁻ + AlHEt2 → AlHEt⁻ + C2H5", "ωB97M-V": 2.29, "PBE0-D3(BJ)": 2.17, "r²SCAN-D4": 2.09, "B2GP-PLYP-D3(BJ)": 2.29, "CCSD(T)": 2.21}, {"member": "e⁻ + AlEt3 → AlEt2⁻ + C2H5", "ωB97M-V": 2.32, "PBE0-D3(BJ)": 2.21, "r²SCAN-D4": 2.12, "B2GP-PLYP-D3(BJ)": 2.3, "CCSD(T)": 2.21}], "agreement": {"margin": 0.05, "all methods": {"on_each_member's_sign": {"agree": 3, "disagree": 0}, "on_each_pair's_order": {"agree": 0, "disagree": 0, "too_close_to_tell": 3}}, "PBE0-D3(BJ) against ωB97M-V": {"on_each_member's_sign": {"agree": 3, "disagree": 0}, "on_each_pair's_order": {"agree": 2, "disagree": 0, "too_close_to_tell": 1}, "mean_difference": -0.12, "mean_absolute_difference_as_percent_of_the_mean_size": 5.3, "mean_absolute_difference_in_changes_between_members_as_percent_of_their_mean_size": 18.2}, "r²SCAN-D4 against ωB97M-V": {"on_each_member's_sign": {"agree": 3, "disagree": 0}, "on_each_pair's_order": {"agree": 2, "disagree": 0, "too_close_to_tell": 1}, "mean_difference": -0.203, "mean_absolute_difference_as_percent_of_the_mean_size": 8.9, "mean_absolute_difference_in_changes_between_members_as_percent_of_their_mean_size": 9.1}, "B2GP-PLYP-D3(BJ) against ωB97M-V": {"on_each_member's_sign": {"agree": 3, "disagree": 0}, "on_each_pair's_order": {"agree": 0, "disagree": 0, "too_close_to_tell": 3}, "mean_difference": 0.01, "mean_absolute_difference_as_percent_of_the_mean_size": 1.0, "mean_absolute_difference_in_changes_between_members_as_percent_of_their_mean_size": 63.6}, "CCSD(T) against ωB97M-V": {"on_each_member's_sign": {"agree": 3, "disagree": 0}, "on_each_pair's_order": {"agree": 2, "disagree": 0, "too_close_to_tell": 1}, "mean_difference": -0.0867, "mean_absolute_difference_as_percent_of_the_mean_size": 3.8, "mean_absolute_difference_in_changes_between_members_as_percent_of_their_mean_size": 36.4}}}]}